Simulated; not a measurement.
{"formula": "Y4C7", "space_group": "P2_1/c", "property": "refractive index and optical absorption", "method": {"name": "r²SCAN by independent particles, moved to HSE06's gap, without excitons, local fields, phonons or spin–orbit coupling", "program": "dft", "known_error": "In our tests on 54 crystals with direct gaps over 1.2 eV, it missed the refractive index measured below the gap by 3% on average, while Abbe numbers were about a quarter too high, and absorption near the edge was often only half the measured."}, "notes": ["Local fields, which are strong in a molecule or a molecular ion, would lower the index most along its bonds, and can halve the birefringence.", "The onsets share the error of HSE06's gap. In our tests on 150 semiconductors to which it gave 1 to 4 eV, HSE06 missed the measured gap by 0.3 eV on average, and was up to about 1 eV too narrow in ionic ones.", "The remaining notes are on the crystal's structure and ground state.", "In an intermetallic compound, boride, carbide or silicide of a transition metal, the gap in r²SCAN can be too wide as well as too narrow."], "values": {"refractive_index_at_long_wavelengths": 3.33, "electronic_permittivity": 11.1, "refractive_index_at_589_nm": 3.66, "refractive_index_at_589_nm_by_polarisation": {"at 24° from c": 3.72, "at 32° from a": 3.6, "along b": 3.7}, "birefringence_at_long_wavelengths": 0.78, "birefringence_at_589_nm": 0.115, "abbe_number": null, "onset_of_direct_absorption_at_1_per_μm_eV": 1.36, "onset_above_band_gap_eV": 0.18, "onset_of_direct_absorption_at_10_per_μm_eV": 1.6, "direct_absorption_at_589_nm_per_μm": 33, "efficiency_of_an_ideal_solar_cell_0.5_μm_thick_by_direct_absorption_percent": 27.7}, "structure": {"cell": {"a": 3.708, "b": 12.607, "c": 13.778, "beta": 98.74}, "sites": [["Y", "4e", 0.1247, 0.0392, 0.3817], ["Y", "4e", 0.1326, 0.1959, 0.7896], ["Y", "4e", 0.2642, 0.7373, 0.4924], ["Y", "4e", 0.3008, 0.015, 0.1077], ["C", "4e", 0.1674, 0.6405, 0.3243], ["C", "4e", 0.2084, 0.1169, 0.95], ["C", "4e", 0.2456, 0.1101, 0.5484], ["C", "4e", 0.3033, 0.6515, 0.243], ["C", "4e", 0.3749, 0.671, 0.1521], ["C", "4e", 0.4099, 0.5837, 0.7714], ["C", "4e", 0.4147, 0.1043, 0.6396]], "relaxed_in": "r²SCAN", "starting_structure": "a calculated one from the Materials Project"}, "ground_state": {"method": "r²SCAN", "program": "dft", "energy_above_hull_meV_per_atom": 0, "magnetic_order": "none"}, "notes_on_the_results": {"notes": ["Every transition is moved up by 0.34 eV, which makes the least direct gap 1.23 eV, as in HSE06. The band gap in HSE06 is 1.18 eV, and without phonons nothing is absorbed between the two.", "The transition across r²SCAN's least direct gap, at Γ, is forbidden or nearly so: its Kane energy 2|p|²/m is under 0.01 eV. The first transition at that point whose mean Kane energy is 1 eV or more lies 0.32 eV higher.", "Some polarisation reaches 1 per μm at 1.31 eV, and at 1.53 eV all of them do, a spread of 0.22 eV. The first polarisation lies at 42° from c and the last along b, 90° apart.", "Up to 8 eV, the mean ε₂, smoothed, has a peak of 11 at 2.1 eV.", "Light of 589 nm lies above the direct gap, so the index there is the real part of a complex one, which we haven't tested and which can change fast with the wavelength. The mean index doesn't rise from 656 nm to 486, where it is 4.23 and 3.17, so it has no Abbe number.", "Sunlight (AM1.5G) offers 40.9 mA/cm² above the band gap of 1.18 eV, of which a film 500 nm thick on a mirror, with no reflection at its front, absorbs 34.1 by direct transitions. With only the radiative loss of a perfect absorber with that gap, a film's efficiency would be 27.7%."]}, "run_times": {"this_property": ["HSE06 single point with band energies (44 atoms, 28 k-points, bands at 6 k-points): 2.2 min on 32 vCPUs (AMD EPYC).", "r²SCAN single point with independent-particle optics, 2 runs (44 atoms, 56 k-points): 40 s (1 k-point for the optics, 137 empty bands) and 24 min (214 empty bands) on 16 vCPUs (AMD EPYC).", "Together these used 7.8 vCPU-hours."]}}